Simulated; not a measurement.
{"reaction": "GaCl3(NMe3) → GaCl3 + NMe3", "what": "Loss of NMe3 from trichloro(trimethylamine)gallium as a neutral molecule, in the gas", "ligands": {"NMe3": "trimethylamine"}, "about": "Each species is calculated as one uncharged molecule in vacuum, in its lowest form found, whatever its form in a real solid, liquid or vapour. Molecules are chosen to fill series, and some have never been made.", "series": ["Loss of NMe3 from MCl3(NMe3) as a neutral molecule, in the gas", "Loss of L from GaCl3L as a neutral molecule, in the gas", "Loss of NMe3 from Ga(NMe3)Z3 as a neutral molecule, in the gas"], "method": {"program": "The DFT code, in Gaussian basis sets, with all electrons and scalar relativity (X2C).", "structures": "Shapes, conformers and spins were searched with the learned potential OrbMol-v2. The lowest few of each spin were then relaxed in PBE0-D3(BJ), which also gave the harmonic vibrations. That used x2c-TZVPPall on C and H, and the energies' basis on other atoms.", "energies": "Single points on those structures, each with a search for lower electronic states, in x2c-TZVPPall (quadruple zeta from K on) with added diffuse functions, and with no counterpoise correction. Open shells are unrestricted, and so is a singlet where that lowers it. Each species has the spin that is lowest in ωB97M-V, which is the main method. ωB97M(2) is a double hybrid.", "CCSD(T)": "On restricted Hartree–Fock orbitals, in x2c-TZVPPall, plus MP2's change on going to x2c-QZVPPall with added diffuse functions. Hf to Hg instead have cc-pwCVTZ-PP and cc-pwCVQZ-PP, with core potentials. The valence is correlated, with any shells just under it, and the rest is frozen. It isn't extrapolated to a complete basis.", "thermal_terms": "An ideal gas at 1 bar, of rigid rotors with PBE0-D3(BJ)'s unscaled harmonic vibrations. The entropy of modes under about 100 cm⁻¹ is damped by Grimme's formula. Only one conformer counts, so entropies and free energies of floppy molecules are rough. All the methods share these terms, and the spin–orbit shift.", "charges_and_bond_orders": "Intrinsic charges and spin populations come from the DFT code's own form of intrinsic atomic orbitals, and bond orders are Wiberg–Mayer indices in similar orbitals.", "spin_orbit_coupling": "Only degenerate radicals' first-order lowering is counted, from their PBE0 orbitals, or for a free atom from the DFT code's built-in PBE atom."}, "check_against_measurements": "On 25 measured binding enthalpies of neutral ligands (mostly CO on transition metals, and amines and ethers on group 13), ωB97M-V is off by a mean of 13 kJ/mol (12%), and misses the marks that were set beforehand. Its changes between like molecules are 52% off, and 23 of the 27 clear ones have the right sign. The other methods' mean errors are PBE0-D3(BJ) 14% (a miss), r²SCAN-D4 17% (a miss), ωB97M(2) 27% (a miss), CCSD(T) 9.9% on 18. CCSD(T)'s leaves out 2 cases with a free Cu atom or opposed spins, withheld by a rule made after this check showed that such values can be far off.", "check_of_the_search": "Of 139 random reactions that were searched again, with 2.5 times the effort and other random starts, 0 of 263 species and 2 of 32 saddles came out over 4 kJ/mol lower. The largest fall in a barrier was 41 kJ/mol (13%). The reaction enthalpies moved by a mean of 0.1 kJ/mol (0.04%). That leaves out 1 whose repeat hadn't ended.", "products_less_reactants": {"enthalpy_at_298_K_kJ_per_mol": {"ωB97M-V": 161.5, "PBE0-D3(BJ)": 156.5, "r²SCAN-D4": 158.5, "ωB97M(2)": 166.1, "CCSD(T)": 167.6}, "agreement": "The 5 values agree on its sign. They span 11 kJ/mol, or 7% of ωB97M-V's.", "its_parts_kJ_per_mol": {"ωB97M-V electronic energy": 171.6, "spin–orbit shift": 0.0, "PBE0-D3(BJ) zero-point energy": -10.4, "heating to 298 K": 0.3}, "PBE0-D3(BJ)_entropy_at_298_K_J_per_mol_K": 172, "ωB97M-V_Gibbs_energy_at_1_bar_kJ_per_mol": {"298 K": 110, "500 K": 74, "700 K": 40}, "D3(BJ)_dispersion's_part_of_PBE0's_value_kJ_per_mol": 23.6}, "the_broken_bond_in_PBE0-D3(BJ)": {"ligand": "NMe3", "distances_Å": {"Ga–N": 2.059}, "bond_order": 0.45, "relaxed_force_constant_N_per_m": 132, "ligand's_intrinsic_charge_e": 0.32, "ligand's_Bader_charge_e": 0.17, "electronic_energy_to_part_the_unrelaxed_fragments_kJ_per_mol": 210, "their_relaxation_afterwards_kJ_per_mol": {"the rest": -37, "the ligand": -6}}, "ceilings_on_the_rate": {"method": "A rough ceiling, as no path was searched: the equilibrium constant, times the rate at which the two products would rejoin if every collision of hard spheres 5 Å across did so, and at most kT/h. A barrier to rejoining, a change of spin or the need to line up makes the real rate lower, perhaps by powers of ten. It's the forward rate alone, in the high-pressure limit, so a small molecule at a reactor's pressure can be far slower, and a surface far faster. The rates aren't checked against measurements, and an error of 10 kJ/mol changes one 8-fold at 300 °C. The methods share their entropies, whose error can be tenfold too, and isn't in the spread.", "200 °C": {"log10_of_the_rate_per_s": {"ωB97M-V": 1.0, "PBE0-D3(BJ)": 1.6, "r²SCAN-D4": 1.4, "ωB97M(2)": 0.5, "CCSD(T)": 0.4}, "spread_across_methods_in_powers_of_ten": 1.2, "in_ωB97M-V": {"set_by": "the products' parting", "ΔH_kJ_per_mol": 159, "log10_of_the_prefactor_of_exp(−ΔH/RT)_per_s": 18.6}}, "300 °C": {"log10_of_the_rate_per_s": {"ωB97M-V": 4.1, "PBE0-D3(BJ)": 4.6, "r²SCAN-D4": 4.4, "ωB97M(2)": 3.7, "CCSD(T)": 3.6}, "spread_across_methods_in_powers_of_ten": 1.0, "in_ωB97M-V": {"set_by": "the products' parting", "ΔH_kJ_per_mol": 157, "log10_of_the_prefactor_of_exp(−ΔH/RT)_per_s": 18.5}}, "400 °C": {"log10_of_the_rate_per_s": {"ωB97M-V": 6.3, "PBE0-D3(BJ)": 6.6, "r²SCAN-D4": 6.5, "ωB97M(2)": 5.9, "CCSD(T)": 5.8}, "spread_across_methods_in_powers_of_ten": 0.9, "in_ωB97M-V": {"set_by": "the products' parting", "ΔH_kJ_per_mol": 156, "log10_of_the_prefactor_of_exp(−ΔH/RT)_per_s": 18.3}}}, "species": [{"species": "GaCl3(NMe3)", "name": "trichloro(trimethylamine)gallium", "formula": "C3H9Cl3GaN", "spin": "singlet", "starts_relaxed": {"by the learned potential": 32, "by DFT, until clearly higher": 1}, "in_PBE0-D3(BJ)": {"bonds_to_the_centre": [{"ligand": "Cl", "count": 3, "distances_Å": {"Ga–Cl": 2.154}, "bond_order": 0.87, "relaxed_force_constant_N_per_m": 216, "ligand's_intrinsic_charge_e": -0.36}, {"ligand": "NMe3", "count": 1, "distances_Å": {"Ga–N": 2.059}, "bond_order": 0.45, "relaxed_force_constant_N_per_m": 132, "ligand's_intrinsic_charge_e": 0.32}], "angles_degrees": {"Cl–Ga–Cl": [115], "Cl–Ga–N": [103]}, "centre's_charge_e": {"intrinsic": 0.75, "Bader": 1.66}, "dipole_moment_D": 6.59, "highest_filled_level_eV": -8.5, "orbital_gap_eV": 7.87, "zero_point_energy_kJ_per_mol": 336.6, "entropy_at_298_K_J_per_mol_K": 440, "strongest_harmonic_infrared_bands_[cm⁻¹,km/mol]": [[413, 112], [424, 47], [852, 45], [1519, 45], [3049, 80]], "atoms_Å": "Ga 0.000 0.000 0.000; Cl 1.541 0.864 -1.233; Cl -1.349 -1.338 -1.016; Cl -0.927 1.354 1.396; C 0.120 -1.939 2.143; N 1.058 -1.267 1.230; C 1.757 -2.264 0.403; C 2.033 -0.480 2.001; H 0.669 -2.616 2.804; H -0.402 -1.190 2.736; H -0.606 -2.503 1.560; H 1.025 -2.826 -0.175; H 2.434 -1.752 -0.279; H 2.323 -2.944 1.044; H 2.709 0.026 1.313; H 1.505 0.264 2.595; H 2.604 -1.140 2.659"}}, {"species": "GaCl3", "name": "gallium trichloride", "formula": "Cl3Ga", "spin": "singlet", "starts_relaxed": {"by the learned potential": 16, "by DFT, until clearly higher": 3}, "in_PBE0-D3(BJ)": {"bonds_to_the_centre": [{"ligand": "Cl", "count": 3, "distances_Å": {"Ga–Cl": 2.102}, "bond_order": 1.0, "relaxed_force_constant_N_per_m": 270, "ligand's_intrinsic_charge_e": -0.28}], "angles_degrees": {"Cl–Ga–Cl": [120]}, "centre's_charge_e": {"intrinsic": 0.84, "Bader": 1.62}, "dipole_moment_D": 0.01, "highest_filled_level_eV": -9.49, "orbital_gap_eV": 7.36, "zero_point_energy_kJ_per_mol": 10.2, "entropy_at_298_K_J_per_mol_K": 325, "strongest_harmonic_infrared_bands_[cm⁻¹,km/mol]": [[124, 14], [140, 11], [467, 178]], "atoms_Å": "Ga 0.000 0.000 0.000; Cl 0.460 -2.047 0.132; Cl -1.877 0.615 -0.720; Cl 1.421 1.433 0.589"}}, {"species": "NMe3", "name": "trimethylamine", "formula": "C3H9N", "smiles": "CN(C)C", "spin": "singlet"}], "run_times": ["search over shapes, conformers and spins, with the learned potential OrbMol-v2, 3 runs (4 to 17 atoms): 18 to 101 s each on 4 vCPUs (AMD EPYC).", "PBE0-D3(BJ) relaxations and vibrations, in the DFT code (17 atoms): 226 s on 8 vCPUs (AMD EPYC).", "single points in four functionals, with PBE0's charges and bond orders, in the DFT code (17 atoms): 135 s on 8 vCPUs (AMD EPYC).", "PBE0-D3(BJ) relaxations and vibrations, in the DFT code, 2 runs (4 to 13 atoms): 19 to 84 s each on 4 vCPUs (AMD EPYC).", "single points in four functionals, with PBE0's charges and bond orders, in the DFT code, 2 runs (4 to 13 atoms): 20 to 40 s each on 4 vCPUs (AMD EPYC).", "CCSD(T) in a triple-zeta basis, and MP2 in a quadruple-zeta one, in the DFT code (17 atoms): 419 s on 16 vCPUs (AMD EPYC).", "CCSD(T) in a triple-zeta basis, and MP2 in a quadruple-zeta one, in the DFT code, 2 runs (4 to 13 atoms): 9 to 22 s each on 8 vCPUs (AMD EPYC).", "PBE0-D3(BJ) single points of the two unrelaxed fragments, in the DFT code (4 atoms): 12 s on 4 vCPUs (AMD EPYC)."]}